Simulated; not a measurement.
{"formula": "FeNi3", "space_group": "Cmmm", "property": "orbital make-up of the electronic states", "method": {"name": "r²SCAN, with Löwdin's projections of the states", "program": "our DFT code", "known_error": "In our tests on 61 crystals, our DFT code and VASP agreed within 0.05 eV on a centre and 1 point on a share nine times in ten, but another choice of orbitals often changes a share by 10 to 60% of itself, and typically moves a centre by 0.1 eV, or by 0.3 for an early metal's d and 0.7 for a metal's p."}, "notes": ["Our DFT code projects the states on free atoms' orbitals, made orthogonal by Löwdin's method, and our own script averages over energy, so counts and shares are approximate.", "A shell's centre is the mean energy of the middle 80% of its filled states, over all its element's atoms, and its marks are the means around their 10% and 90% points. Its count includes its share of the bonds, so a formally empty shell has one too.", "Energies are from the Fermi level, and states are counted down to −12 eV. A shell may have gaps between its marks, so its centre is a mean and needn't be a level. Weight in a distant band can pull a mark far out, and the centre too.", "Densities of states are of both spins, and are converged to about 5%, except beside narrow peaks and in dips. Those at the Fermi level are averaged over about 0.1 eV, so beside a steep edge they take in its tail.", "The rest of the states lies in shells that aren't named, such as most elements' outer s, or in no orbital, as between the atoms. Most metals' empty p shells aren't projected on, so their neighbours' counts and shares take in part of that weight.", "The remaining notes are on the crystal's structure and ground state.", "r²SCAN puts the magnetic metals Cr, Fe and Co too low in energy beside many of their compounds, so one that has been made can seem unstable, most of all where that element is among its competing phases.", "r²SCAN can give a metal moments that are too large, or that the real one lacks, and can choose the wrong order."], "structure": {"cell": {"a": 4.948, "b": 7.051, "c": 2.491}, "sites": [["Fe", "2a", 0, 0, 0], ["Ni", "2b", 0.5, 0, 0], ["Ni", "4f", 0.25, 0.25, 0.5]], "relaxed_in": "r²SCAN", "starting_structure": "a calculated one from the Alexandria database"}, "values": {"filled_shells": {"Fe 3d": {"electrons_per_atom": 6.6, "centre_eV": -3.43, "lower_mark_eV": -5.4, "upper_mark_eV": -1.2}, "Ni 3d": {"electrons_per_atom": 8.8, "centre_eV": -2.42, "lower_mark_eV": -4.4, "upper_mark_eV": -0.9}}, "states_at_the_fermi_level_per_eV_per_atom": 0.79, "mean_states_per_eV_per_atom_in_ranges_from_the_fermi_level": {"−1.5 to 0 eV": 1.38, "−0.3 to 0 eV": 0.77, "0 to 0.3 eV": 0.9, "0 to 1.5 eV": 0.85}, "shares_at_the_fermi_level_percent": {"Ni 3d": 70, "Fe 3d": 17, "the rest": 13}, "states_at_the_fermi_level_per_eV_per_atom_of_its_element": {"Fe 3d": 0.54, "Ni 3d": 0.74}}, "ground_state": {"method": "r²SCAN", "program": "our DFT code", "energy_above_hull_meV_per_atom": 70, "magnetic_order": "ferromagnetic"}, "notes_on_the_results": {"notes": ["Within 1.5 eV of the Fermi level the density of states, per eV and atom and averaged over about 0.1 eV, is highest (3.08) at −1.40 eV. Within 1.5 eV of the Fermi level it is lowest (0.57) at +1.45 eV.", "The remaining notes are on the crystal's structure and ground state.", "The crystal lies 70 meV per atom above another structure of this formula, a measured one (COD 9013941) in space group Pm-3m."]}, "run_times": {"this_property": ["Our DFT code, r²SCAN single point with density of states (4 atoms, 1,134 k-points, 6,656-point k-mesh for the density of states, spin-polarised): 44 s on 16 vCPUs (AMD EPYC)."]}}